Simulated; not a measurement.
{"formula": "CoNb3S6", "space_group": "P6_322", "property": "surface energy and work function", "of": {"face": "(1 0 -1 1)", "terminations": ["S, with S at 0.45 Å, Nb at 0.61 Å, S at 0.78 Å, S at 1.22 Å, Nb at 1.38 Å, S at 1.55 Å, S at 2.00 Å, Nb at 2.14 Å, S at 2.33 Å and Co at 2.54 Å beneath it as cut", "Nb, with S at 0.19 Å, S at 0.62 Å, Nb at 0.78 Å, S at 0.96 Å and Co at 1.17 Å beneath it as cut"]}, "method": {"name": "r²SCAN on a slab", "program": "dft", "known_error": "In our r²SCAN tests on four faces of Fe and Ni, work functions were 0.25 to 1.0 eV too low, and Fe's mean surface energy matched measurement; other magnets' are untested."}, "notes": ["The slab was started in the crystal's magnetic order, and no other was tried at the face.", "The surface stress is rough: in our test on one face of a metal, it went from 0.8 to 1.9 N/m with the mesh and the thickness.", "The moments are sizes, for each element's outermost atoms, however deep those lie. Each is within a sphere whose radius is about 0.4 of its atom's shortest bond, so a change in that bond at the face changes the value by that alone.", "The cut breaks 11.9 Nb–S (2.47 to 2.50 Å), 10.6 Nb–Nb (3.35 to 3.36 Å) and 2.7 Co–S (2.41 Å) bonds per nm², for the two new faces together.", "The slab's two sides differ, so its energy and stress are their means, and any pair of numbers is in the order of the terminations.", "The slab is bare and stoichiometric. A learned potential (PET-OMat) chose its cut and starting positions, from which r²SCAN relaxed it, with its middle held. A reconstruction may have been missed, and no other thickness was tried.", "The remaining notes are on the crystal's structure and ground state.", "Without a U, r²SCAN can turn an insulating sulfide or selenide with moments into a metal, as r²SCAN did GaV₄S₈ in our tests, though most such metals had no gap in HSE06 either.", "r²SCAN can give a metal moments that are too large, or that the real one lacks, and can choose the wrong order."], "caution": "Some of these results are doubtful; see the notes after them.", "values": {"mean_surface_energy_J_per_m2": 1.4, "work_function_eV": [5.43, 4.44], "mean_tensile_surface_stress_averaged_over_directions_N_per_m": 0.6, "outer_atoms_move_out_from_slab_middle_A": [{"S": 0.0}, {"Nb": -0.31}], "moment_within_spheres_of_topmost_atoms_μB": [{"Co": 2.0}, {"Co": 1.72}], "their_moment_within_spheres_in_the_crystal_μB": [{"Co": 2.09}, {"Co": 2.09}]}, "structure": {"cell": {"a": 5.802, "c": 11.982}, "sites": [["Co", "2c", "1/3", "2/3", 0.25], ["Nb", "2a", 0, 0, 0], ["Nb", "4f", "1/3", "2/3", 0.5019], ["S", "12i", 0.0015, 0.3336, 0.3701]], "relaxed_in": "r²SCAN", "starting_structure": "a calculated one from the Materials Project", "slab": {"atoms": 120, "thickness_A": 13.9, "surface_cell": {"a": 11.6, "b": 13.31, "gamma": 77.4}}}, "ground_state": {"method": "r²SCAN", "program": "dft", "energy_above_hull_meV_per_atom": 0, "magnetic_order": "antiferromagnetic"}, "notes_on_the_results": {"notes": ["Relaxing moves S atoms by up to 1.8 Å, so the values are of a face that has rearranged, and may no longer end as it was cut.", "Another cut of this face gives 1.39 J/m², as the mean of its two sides.", "The remaining notes are on the crystal's structure and ground state.", "In its magnetic order, a distortion shifts atoms by up to 0.01 Å, which is averaged out in the structure that is given."]}, "run_times": {"this_property": ["The learned potential PET-OMat, first guess at the structure, which DFT may not use (40 atoms): 12 s on 4 vCPUs (AMD EPYC).", "The learned potential PET-OMat, screening and relaxations of candidate slabs, 5 runs: from 10 s (at most 96 atoms) to 4.0 min (at most 152 atoms, 3 faces) on 16 vCPUs, summing to 10 min.", "r²SCAN relaxation in a fixed cell, 4 runs (28 k-points, spin-polarised, cell with vacuum): from 2.0 min (40 atoms, 4 steps) to 12 min (80 atoms, 11 steps) on 16 vCPUs (AMD EPYC), summing to 25 min.", "r²SCAN relaxation in a fixed cell, 2 runs (120 atoms, 12 k-points, spin-polarised, cell with vacuum): 8.0 min (7 steps) and 41 min (23 steps) on 32 vCPUs (AMD EPYC).", "r²SCAN single point, 7 runs (spin-polarised): from 2.2 min (40 atoms, 60 k-points, cell with vacuum) to 11 min (80 atoms, 50 k-points, cell with vacuum) on 16 vCPUs (AMD EPYC), summing to 35 min.", "r²SCAN single point, 2 runs (120 atoms, 25 k-points, spin-polarised, cell with vacuum): 8.4 to 9.2 min each on 32 vCPUs (AMD EPYC).", "Together these used 54 vCPU-hours.", "These runs were for 6 cuts of its faces together."]}}